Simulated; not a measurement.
{"formula": "NaCu2HfCl8", "space_group": "P-1", "property": "altermagnetism and spin splitting", "method": {"name": "r²SCAN+U+rVV10 (U = 3 eV on Cu)", "program": "dft", "known_error": "Its classing of a given order agreed with a second analysis for all 137 antiferromagnets in our tests, so it is as sure as the calculated order and structure."}, "notes": ["These values belong to the calculated collinear order, which may well not be the real one, and another order would have others.", "The values leave out spin–orbit coupling.", "The remaining notes are on the crystal's structure and ground state.", "In our tests on five chlorides and bromides, the gap in r²SCAN with a U was up to 1.5 eV too narrow.", "r²SCAN+U+rVV10 can choose the wrong magnetic order, or give one to a crystal that really has none."], "caution": "The crystal's structure or ground state is in some doubt; see the notes after the results.", "structure": {"cell": {"a": 6.317, "b": 6.555, "c": 7.524, "alpha": 84.95, "beta": 92.46, "gamma": 66.67}, "sites": [["Na", "1a", 0, 0, 0], ["Cu", "2i", 0.0708, 0.4777, 0.1998], ["Hf", "1b", 0, 0, 0.5], ["Cl", "2i", 0.2223, 0.2364, 0.4578], ["Cl", "2i", 0.2355, 0.2738, 0.9721], ["Cl", "2i", 0.2462, 0.7398, 0.2998], ["Cl", "2i", 0.2677, 0.7785, 0.7515]], "relaxed_in": "r²SCAN+U+rVV10 (U = 3 eV on Cu)", "starting_structure": "a calculated one from the Alexandria database"}, "values": {"is_altermagnet": false, "largest_spin_moment_within_a_sphere_μB": 0.33}, "ground_state": {"method": "r²SCAN+U+rVV10", "program": "dft", "energy_above_hull_meV_per_atom": 34, "magnetic_order": "antiferromagnetic", "kind_of_order_is_decided_in_this_method": false}, "notes_on_the_results": {"notes": ["In the calculated order, spins are parallel out to 6.41 Å, and opposed in all of the Cu–Cu pairs at 6.56 Å and in all at 6.93 Å. The real crystal's pattern can be another.", "It isn't an altermagnet, since a translation takes one spin's atoms to the other's, which makes the two spins' bands the same at every k-point. None of the orders that were searched is one.", "The remaining notes are on the crystal's structure and ground state.", "The crystal's relaxation moved far from the starting structure.", "The magnetic order is undecided, since the lowest states are too close to rank with confidence.", "The gap depends on the order: in r²SCAN+U+rVV10 and on the same k-points, another state, with a net moment of 1.0 μB per formula unit, has a gap that is 0.12 eV narrower."]}}